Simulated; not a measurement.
{"formula": "Nb2W6Mo3", "space_group": "C2/m", "property": "relaxed structure and formation energy", "method": {"name": "r²SCAN", "program": "dft", "known_error": "On alloys and other crystals with few anions or none in our tests, it missed measured formation enthalpies by 0.05 eV per atom and volumes by 1.5% on average. Its competing phases and elements may have used any of our builds. Put on one zero, their energies agreed within 0.13 meV per atom in nine of ten, but about one magnetic run in fifty ended in another state."}, "notes": ["A learned potential took the relaxation's first steps, and DFT finished it. No distortion of lower symmetry was looked for, except any that an order of spins or orbitals brings, so the crystal may be unstable against one.", "The values with spin–orbit coupling rest on a further run, with no atom moved. All the others leave it out.", "The hull is built from a list of measured and predicted phases of these elements, in the same method. Most of those were relaxed by a learned potential and then loosely by DFT, which in a few left the potential's cell as it was.", "In our tests the cohesive energies of 22 transition metals missed by 0.4 eV per atom on average, and a compound carries its elements' errors in proportion.", "The states at the Fermi level are averaged over about 0.1 eV.", "A label such as W1 counts that element's sites, in the structure's order.", "The formation energy is relative to bcc Nb, bcc W and bcc Mo.", "Our list of phases has no other structure of this formula, so none was compared."], "values": {"formation_energy_eV_per_atom": -0.037, "energy_above_hull_meV_per_atom": 35, "cohesive_energy_eV_per_atom": 7.09, "band_gap_eV": 0.0, "states_at_fermi_level_per_eV_per_atom": 0.45, "unenhanced_sommerfeld_coefficient_mJ_per_K2_per_mol_of_atoms": 1.05, "density_g_per_cm3": 14.74, "volume_Å3_per_atom": 16.15, "magnetic_order": "none", "formation_energy_with_spin_orbit_eV_per_atom": -0.029, "band_gap_with_spin_orbit_eV": 0.0, "states_at_fermi_level_with_spin_orbit_per_eV_per_atom": 0.44, "dimensions_of_bonding": 3, "is_polar": false, "nearest_neighbours_Å": {"W–Mo": 2.72, "W–W": 2.72, "Mo–Mo": 2.76, "Nb–Nb": 2.76}, "neighbours": {"Nb": "4 Nb (2 at 2.76, 1 at 2.85 and 1 at 3.22 Å), 4 Mo (2 at 2.76 and 2 at 3.21 Å) and 6 W (3 at 2.77 to 2.78 and 3 at 3.19 to 3.20 Å)", "W1": "4 Mo at 2.73 to 3.24 Å, 6 W (2 at 2.75, 2 at 2.76 and 2 at 3.18 Å) and 4 Nb (2 at 2.78 and 2 at 3.19 Å)", "W2": "6 Mo (3 at 2.72 to 2.74 and 3 at 3.16 to 3.18 Å) and 8 W (5 at 2.72 to 2.76 and 3 at 3.16 to 3.17 Å)", "W3": "8 W (5 at 2.72 to 2.76 and 3 at 3.16 to 3.18 Å), 4 Mo (2 at 2.75 and 2 at 3.17 Å) and 2 Nb at 2.77 and 3.20 Å", "Mo1": "2 Mo at 2.76 Å, 8 Nb (4 at 2.76 and 4 at 3.21 Å) and 4 W (2 at 2.83 and 2 at 3.24 Å)", "Mo2": "12 W (6 at 2.72 to 2.75 and 6 at 3.16 to 3.18 Å) and 2 Mo at 2.76 Å"}, "lowest_mixture_of_other_formulas": [{"formula": "Nb2W3Mo4", "space_group": "P-3m1", "share_of_atoms": 0.614, "formation_energy_eV_per_atom": -0.096, "structure_is_from": "Alexandria"}, {"formula": "NbW5", "space_group": "Cmmm", "share_of_atoms": 0.273, "formation_energy_eV_per_atom": -0.05, "structure_is_from": "Alexandria"}, {"formula": "W", "share_of_atoms": 0.114}], "energy_above_that_mixture_meV_per_atom": 35}, "structure": {"cell": {"a": 28.728, "b": 4.496, "c": 2.756, "beta": 93.75}, "sites": [["Nb", "4i", 0.4533, 0, 0.6453], ["W", "4i", 0.0932, 0, 0.7257], ["W", "4i", 0.2725, 0, 0.1851], ["W", "4i", 0.362, 0, 0.913], ["Mo", "2a", 0, 0, 0], ["Mo", "4i", 0.183, 0, 0.4546]], "relaxed_in": "r²SCAN", "before_relaxation": {"source": "a calculated one from the Alexandria database", "space_group": "C2/m", "cell": {"a": 28.815, "b": 4.521, "c": 2.771, "beta": 93.69}, "sites": [["Nb", "4i", 0.4533, 0, 0.6449], ["W", "4i", 0.093, 0, 0.7245], ["W", "4i", 0.2725, 0, 0.1851], ["W", "4i", 0.362, 0, 0.9145], ["Mo", "2a", 0, 0, 0], ["Mo", "4i", 0.1828, 0, 0.4532]]}}, "notes_on_the_results": {"notes": ["No lower state came from starting with parallel or opposed spins."]}, "run_times": {"relaxation_and_ground_state": ["The learned potential PET-MAD, first guess at the structure, which DFT may not use (11 atoms): 16 s on 4 vCPUs (AMD EPYC).", "r²SCAN single point, 5 runs (11 atoms): from 11 s (176 k-points, light settings) to 17 s (260 k-points, light settings) on 4 vCPUs (AMD EPYC), summing to 78 s.", "r²SCAN single point, 9 runs: from 8 s (11 atoms, 176 k-points, spin-polarised, light settings) to 34 s (22 atoms, 130 k-points, spin-polarised, light settings) on 16 vCPUs (AMD EPYC), summing to 2.4 min.", "r²SCAN relaxation, 2 runs (11 atoms, 7 steps): 19 s (216 k-points) and 28 s (504 k-points) on 16 vCPUs (AMD EPYC).", "r²SCAN single point with band energies (11 atoms, 240 k-points, bands at 351 k-points): 22 s on 16 vCPUs (AMD EPYC).", "r²SCAN single point with density of states (11 atoms, 98 k-points, 784-point k-mesh for the density of states): 14 s on 16 vCPUs (AMD EPYC).", "r²SCAN+SOC single point with density of states (11 atoms, 98 k-points, 784-point k-mesh for the density of states): 39 s on 16 vCPUs (AMD EPYC).", "Together these used 78 vCPU-minutes."]}}